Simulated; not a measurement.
{"material": "amorphous Sb₅₈Se₂₇S₁₅", "family": "infrared chalcogenide glasses", "design": {"base": "Sb", "second": "S", "second_percent": 15, "third": "Se", "third_percent": 27, "fourth": null, "fourth_percent": 0}, "nominal_atomic_percent": {"S": 15.0, "Sb": 58.0, "Se": 27.0}, "method": "One cell of this glass, which learned potentials quenched from the melt and DFT then relaxed. One cell's values scatter about the glass's. The melts were cooled under a load, which was chosen to bring six trial glasses near their measured densities. So fast a quench leaves more disorder than a real glass has, and the composition may really crystallise or unmix. VASP then calculated the cells in r²SCAN+rVV10 at one k-point, without spin. A cell counts as relaxed if no force is over 0.15 eV/Å. A learned potential proposes how the ions follow a strain or a field, and directions in which it slides are pinned. That can leave one cell's modulus a fifth too high. The moduli are Voigt's averages, an upper bound. Neighbours are counted within 0.4 Å of the sum of their covalent radii but not across four-membered rings, and their means are over the atoms. The mean bond length averages each kind of bond's median. The formation energy is from the elements' crystals and molecules, whose runs had their own cutoff and k-meshes, with no correction. The electrons' responses are plain r²SCAN's. The spectrum is of independent electrons on a finer mesh, with the empty bands raised by HSE06's shift. Tauc's line is fitted where α is 100,000 to 400,000 per cm. The index is at 1550 nm, from that spectrum alone. The index leaves out the defects' absorption, below the Tauc gap or under 0.25 eV in r²SCAN. A nearly gapless cell's index can be a fifth from the others'.", "check_against_measurements": {"summary": "Against measurements on chalcogenide films and glasses, this method's mean error, and its root-mean-square error in a change, were: density 3% low and 4% (32 cases, and 1 with no value); Young's modulus 14% low and 20% (32 cases); index 7% high and 11% (18 cases); dielectric constant κ 4% high and 24% (8 cases, and 2 with no value); Tauc gap 22% low and 29% (27 cases). Over amorphous materials of all sorts, they were 1% high and 2% for 50 bond lengths, and 1% high and 13% for 53 coordination numbers. Between like materials the Tauc gap did no better than predicting no change. There were too few cases to judge dielectric constant κ. No formation energy or thermal conductivity was compared.", "properties": {"density": {"bar": "met", "least_change_taken_as_resolved": "10%"}, "Young's modulus": {"bar": "missed, with an error in a change of 20%, against a bar of 13% and 44% for predicting no change", "least_change_taken_as_resolved": "22%"}, "refractive index": {"bar": "missed, with an error in a change of 11%, against a bar of 3.5% and 22% for predicting no change", "least_change_taken_as_resolved": "13%"}, "mean bond length": {"bar": "missed, with an error in a change of 2.7% among films, against a bar of 2% and 22% for predicting no change", "least_change_taken_as_resolved": "4%"}, "mean coordination number": {"bar": "missed, with an error in a change of 13% (15% among films), against a bar of 10% and 69% for predicting no change", "least_change_taken_as_resolved": "17%"}}, "failed": {"Tauc gap, between like materials": "an error in a change of 29%, against a bar of 9% and 24% for predicting no change"}}, "atoms_in_the_cell": {"S": 15, "Sb": 58, "Se": 27}, "density_g_per_cm3": 5.371, "youngs_modulus_gpa": 26.901, "mean_coordination": 2.7, "mean_bond_length_angstrom": 2.708, "formation_energy_ev_per_atom": -0.082, "bulk_modulus_gpa": 19.279, "shear_modulus_gpa": 10.612, "failures": [], "structure_from_the_learned_potential": {"cubic_cell_side_angstrom": 14.233, "positions_angstrom": {"S": [[13.948, 14.103, 6.169], [0.674, 6.978, 5.374], [2.614, 9.23, 3.382], [12.792, 9.33, 3.487], [4.426, 2.254, 1.496], [5.531, 4.947, 13.536], [4.892, 1.724, 12.201], [6.381, 4.359, 9.979], [6.016, 7.938, 0.931], [9.585, 4.701, 11.534], [2.693, 1.504, 6.652], [2.266, 5.032, 11.442], [11.39, 0.841, 8.088], [5.737, 12.467, 0.669], [9.805, 7.488, 2.672]], "Sb": [[13.21, 1.02, 10.559], [8.66, 5.87, 4.185], [11.782, 4.67, 6.239], [6.309, 9.089, 8.633], [6.889, 4.428, 2.361], [0.315, 12.969, 9.28], [6.079, 9.597, 2.744], [1.541, 12.104, 1.568], [5.466, 10.574, 6.273], [4.903, 1.968, 5.473], [0.156, 3.671, 0.726], [2.107, 13.684, 5.529], [6.471, 0.262, 2.499], [6.637, 1.056, 7.973], [13.393, 8.812, 7.219], [3.527, 13.465, 14.217], [8.55, 3.46, 7.375], [3.568, 3.345, 13.616], [0.457, 11.2, 11.542], [11.034, 7.47, 6.144], [11.934, 11.06, 8.419], [12.164, 10.235, 0.362], [0.209, 7.538, 9.555], [10.34, 2.996, 9.678], [2.695, 0.127, 10.271], [0.203, 4.559, 4.986], [8.916, 10.103, 2.866], [3.067, 7.91, 5.427], [4.909, 6.426, 11.39], [6.913, 3.198, 12.103], [9.945, 13.427, 9.386], [2.546, 9.302, 9.388], [9.316, 7.081, 0.25], [7.273, 13.342, 13.055], [4.872, 12.804, 8.178], [12.482, 4.849, 8.985], [6.545, 9.44, 13.309], [2.029, 5.104, 8.966], [0.535, 8.104, 2.634], [9.994, 1.322, 6.056], [13.335, 0.793, 3.942], [5.85, 11.492, 10.485], [3.307, 12.029, 11.768], [13.503, 11.334, 4.808], [6.595, 7.774, 4.971], [9.792, 7.197, 8.731], [11.744, 10.471, 11.675], [9.652, 13.262, 0.492], [1.31, 7.047, 12.754], [11.062, 3.011, 2.718], [12.877, 5.242, 2.642], [4.456, 3.115, 8.952], [3.276, 3.327, 3.385], [1.114, 1.129, 12.536], [14.032, 13.086, 13.69], [9.208, 10.022, 8.646], [12.144, 7.361, 14.068], [10.885, 3.071, 12.92]], "Se": [[8.155, 9.849, 5.613], [8.326, 1.241, 0.006], [12.415, 1.56, 0.999], [8.225, 13.712, 6.532], [4.213, 7.401, 8.691], [1.59, 0.537, 3.106], [0.259, 3.178, 8.758], [11.297, 13.7, 11.646], [7.933, 0.787, 10.355], [2.052, 5.838, 0.676], [4.741, 5.506, 3.39], [11.679, 7.85, 11.54], [4.947, 13.463, 4.287], [13.132, 4.465, 12.774], [12.463, 12.841, 2.921], [4.805, 4.358, 6.72], [7.301, 7.606, 11.653], [8.662, 13.004, 2.933], [3.454, 8.517, 12.393], [11.211, 11.589, 5.947], [9.06, 9.853, 0.056], [9.745, 4.233, 0.791], [0.675, 9.674, 0.382], [7.445, 6.737, 7.765], [7.471, 2.452, 3.993], [2.468, 10.077, 6.799], [9.043, 10.845, 11.102]]}}, "structure_relaxed_by_dft": {"cubic_cell_side_angstrom": 14.409, "positions_angstrom": {"S": [[14.328, 13.988, 6.065], [0.593, 7.089, 5.514], [2.364, 9.438, 3.393], [12.751, 9.435, 3.384], [4.651, 2.41, 1.527], [5.491, 5.12, 13.698], [4.933, 1.803, 12.355], [6.418, 4.416, 10.081], [5.98, 7.941, 1.128], [9.784, 4.585, 11.587], [2.767, 1.328, 6.563], [2.158, 4.984, 11.588], [11.71, 0.724, 8.099], [5.818, 12.717, 0.671], [9.743, 7.601, 2.75]], "Sb": [[13.526, 0.915, 10.545], [8.532, 6.108, 4.318], [12.004, 4.709, 6.416], [6.406, 9.191, 8.793], [6.94, 4.593, 2.389], [0.527, 13.057, 9.332], [6.145, 9.749, 2.794], [1.521, 12.382, 1.54], [5.214, 10.937, 6.645], [5.025, 1.972, 5.548], [0.15, 3.799, 0.782], [2.352, 13.717, 5.33], [6.646, 0.385, 2.509], [6.92, 1.267, 8.126], [13.673, 8.832, 7.215], [3.617, 13.809, 0.094], [8.931, 3.442, 7.449], [3.689, 3.441, 13.808], [0.637, 11.38, 11.677], [11.272, 7.487, 6.255], [12.075, 11.257, 8.37], [12.215, 10.411, 0.339], [0.213, 7.87, 9.667], [10.643, 2.883, 9.812], [2.81, 0.183, 10.341], [0.193, 4.597, 5.17], [9.013, 10.175, 3.019], [2.93, 8.077, 5.372], [4.89, 6.382, 11.564], [7.091, 3.059, 12.049], [10.339, 13.437, 9.479], [2.663, 9.422, 9.613], [9.107, 7.298, 0.289], [7.318, 13.564, 13.198], [5.154, 13.024, 8.609], [12.775, 4.803, 9.183], [6.295, 9.475, 13.608], [2.12, 5.199, 9.093], [0.352, 8.23, 2.521], [10.214, 1.204, 6.145], [13.602, 0.703, 3.97], [5.82, 11.429, 10.896], [3.402, 12.394, 12.035], [13.602, 11.401, 4.739], [6.516, 8.021, 5.083], [9.94, 7.251, 8.856], [12.028, 10.371, 11.756], [9.735, 13.479, 0.51], [1.152, 6.973, 12.807], [11.196, 3.004, 2.724], [13.028, 5.237, 2.809], [4.414, 3.256, 9.058], [3.403, 3.305, 3.462], [1.12, 1.188, 12.633], [14.236, 13.32, 13.77], [9.431, 10.089, 8.692], [11.96, 7.544, 0.056], [11.027, 3.123, 13.181]], "Se": [[8.315, 9.872, 5.576], [8.45, 1.275, 0.013], [12.635, 1.584, 1.086], [8.305, 13.927, 6.749], [4.316, 7.55, 8.737], [1.671, 0.468, 2.93], [0.411, 3.206, 8.743], [11.682, 13.796, 11.72], [7.978, 0.943, 10.58], [1.967, 5.977, 0.655], [4.733, 5.532, 3.488], [11.861, 7.781, 11.866], [5.143, 13.68, 4.319], [13.217, 4.623, 13.076], [12.703, 12.979, 2.836], [4.717, 4.405, 6.76], [7.167, 7.726, 11.887], [8.782, 13.22, 2.946], [3.271, 8.528, 12.421], [11.324, 11.775, 5.915], [8.841, 9.885, 14.365], [9.906, 4.326, 0.848], [0.441, 9.795, 0.304], [7.552, 6.895, 7.885], [7.546, 2.603, 4.002], [2.539, 10.226, 6.903], [9.417, 10.975, 11.176]]}}, "run_times": ["melt and quench on a learned NEP in LAMMPS, and an anneal on PET-MAD-S 1.6, 6 runs (100 atoms): 786 to 1,435 s each on 4 vCPUs (AMD EPYC, Intel Xeon).", "r²SCAN+rVV10 relaxation in VASP, 6 runs (100 atoms): 879 to 2,560 s each on 16 vCPUs (AMD EPYC, Intel Xeon).", "r²SCAN response to a field in VASP, with no result, 3 runs: 355 to 14,422 s each on 16 vCPUs (AMD EPYC).", "r²SCAN+rVV10 elastic constants in VASP, 6 runs (100 atoms): 825 to 1,695 s each on 16 vCPUs (AMD EPYC).", "HSE06 levels in VASP, 4 runs (100 atoms): 159 to 236 s each on 16 vCPUs (AMD EPYC, Intel Xeon).", "r²SCAN optical spectrum in VASP, 4 runs (100 atoms): 378 to 780 s each on 16 vCPUs (AMD EPYC, Intel Xeon).", "r²SCAN response to a field in VASP (100 atoms): 3,726 s on 16 vCPUs (Intel Xeon).", "r²SCAN+rVV10 force constants in VASP (100 atoms): 733 s on 16 vCPUs (Intel Xeon)."]}